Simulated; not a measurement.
{"material": "amorphous As₂₈Sb₂₇Te₄₅", "family": "selector and phase-change alloys", "design": {"base": "Te", "second": "As", "second_percent": 28, "third": "Sb", "third_percent": 27, "fourth": null, "fourth_percent": 0}, "nominal_atomic_percent": {"As": 28.0, "Sb": 27.0, "Te": 45.0}, "method": "One cell of this glass, which learned potentials quenched from the melt and DFT then relaxed. One cell's values scatter about the glass's. The melts were cooled under a load, which was chosen to bring six trial glasses near their measured densities. So fast a quench leaves more disorder than a real glass has, and the composition may really crystallise or unmix. VASP then calculated the cells in r²SCAN+rVV10 at one k-point, without spin. A cell counts as relaxed if no force is over 0.15 eV/Å. A learned potential proposes how the ions follow a strain or a field, and directions in which it slides are pinned. That can leave one cell's modulus a fifth too high. The moduli are Voigt's averages, an upper bound. Neighbours are counted within 0.4 Å of the sum of their covalent radii but not across four-membered rings, and their means are over the atoms. The mean bond length averages each kind of bond's median. The formation energy is from the elements' crystals and molecules, whose runs had their own cutoff and k-meshes, with no correction. The electrons' responses are plain r²SCAN's. The spectrum is of independent electrons on a finer mesh, with the empty bands raised by HSE06's shift. Tauc's line is fitted where α is 100,000 to 400,000 per cm. The index is at 1550 nm, from that spectrum alone. The index leaves out the defects' absorption, below the Tauc gap or under 0.25 eV in r²SCAN. A nearly gapless cell's index can be a fifth from the others'.", "check_against_measurements": {"summary": "Against measurements on chalcogenide films and glasses, this method's mean error, and its root-mean-square error in a change, were: density 3% low and 4% (32 cases, and 1 with no value); Young's modulus 14% low and 20% (32 cases); index 7% high and 11% (18 cases); dielectric constant κ 4% high and 24% (8 cases, and 2 with no value); Tauc gap 22% low and 29% (27 cases). Over amorphous materials of all sorts, they were 1% high and 2% for 50 bond lengths, and 1% high and 13% for 53 coordination numbers. Between like materials the Tauc gap did no better than predicting no change. There were too few cases to judge dielectric constant κ. No formation energy or thermal conductivity was compared.", "properties": {"density": {"bar": "met", "least_change_taken_as_resolved": "10%"}, "Young's modulus": {"bar": "missed, with an error in a change of 20%, against a bar of 13% and 44% for predicting no change", "least_change_taken_as_resolved": "22%"}, "refractive index": {"bar": "missed, with an error in a change of 11%, against a bar of 3.5% and 22% for predicting no change", "least_change_taken_as_resolved": "13%"}, "mean bond length": {"bar": "missed, with an error in a change of 2.7% among films, against a bar of 2% and 22% for predicting no change", "least_change_taken_as_resolved": "4%"}, "mean coordination number": {"bar": "missed, with an error in a change of 13% (15% among films), against a bar of 10% and 69% for predicting no change", "least_change_taken_as_resolved": "17%"}}, "failed": {"Tauc gap, between like materials": "an error in a change of 29%, against a bar of 9% and 24% for predicting no change"}}, "atoms_in_the_cell": {"As": 29, "Sb": 27, "Te": 46}, "density_g_per_cm3": 5.84, "youngs_modulus_gpa": 26.99, "mean_coordination": 2.667, "mean_bond_length_angstrom": 2.766, "formation_energy_ev_per_atom": 0.061, "bulk_modulus_gpa": 19.553, "shear_modulus_gpa": 10.627, "failures": [], "structure_from_the_learned_potential": {"cubic_cell_side_angstrom": 14.737, "positions_angstrom": {"As": [[6.261, 4.2, 1.869], [3.021, 5.136, 3.276], [4.334, 4.255, 5.161], [9.481, 4.562, 4.014], [5.918, 8.431, 2.121], [8.623, 3.149, 9.512], [13.714, 13.363, 1.688], [8.862, 6.366, 0.065], [8.501, 7.458, 9.31], [14.49, 12.165, 12.671], [8.641, 2.898, 5.659], [2.339, 12.157, 9.922], [8.669, 8.197, 13.125], [0.602, 5.011, 11.131], [6.496, 5.695, 14.576], [8.132, 0.924, 3.294], [7.142, 3.791, 13.087], [7.794, 5.036, 10.977], [5.221, 14.188, 5.143], [3.208, 3.23, 1.71], [14.636, 12.22, 10.198], [5.652, 1.34, 3.649], [14.448, 10.458, 4.29], [10.876, 4.221, 9.67], [10.128, 5.221, 11.788], [14.451, 10.003, 6.755], [12.486, 0.149, 9.945], [1.202, 14.408, 1.247], [8.059, 4.487, 7.45]], "Sb": [[11.822, 9.87, 4.551], [8.397, 9.744, 7.856], [8.575, 13.963, 10.838], [3.616, 0.381, 7.182], [11.347, 14.092, 14.435], [10.442, 7.828, 11.082], [1.354, 8.152, 8.926], [6.909, 0.866, 14.435], [11.88, 9.723, 0.449], [5.557, 12.21, 2.615], [11.122, 1.97, 6.252], [12.246, 11.697, 6.778], [10.789, 14.597, 4.268], [10.109, 6.267, 7.489], [3.006, 6.002, 6.824], [0.976, 8.561, 13.325], [13.887, 5.389, 0.688], [4.073, 10.577, 6.213], [3.082, 14.675, 13.105], [3.167, 4.907, 14.289], [0.063, 7.763, 3.698], [7.345, 14.684, 6.705], [5.945, 0.517, 10.332], [14.624, 3.023, 7.895], [2.032, 14.07, 3.772], [8.575, 10.902, 13.841], [8.764, 3.088, 1.797]], "Te": [[7.277, 10.646, 11.3], [12.242, 7.142, 2.452], [11.877, 1.571, 1.555], [2.853, 11.391, 3.256], [0.872, 3.524, 13.42], [13.814, 6.366, 8.873], [4.517, 9.351, 8.909], [5.504, 10.439, 0.355], [2.984, 8.213, 5.014], [14.156, 9.64, 10.413], [2.51, 6.889, 11.376], [14.109, 0.219, 7.858], [14.452, 10.749, 1.102], [6.378, 5.666, 4.093], [0.684, 2.204, 1.871], [1.995, 7.386, 0.972], [0.662, 4.868, 4.322], [8.93, 8.065, 5.645], [5.701, 13.453, 12.924], [12.845, 2.727, 10.652], [13.205, 7.613, 6.217], [8.314, 13.792, 1.382], [13.901, 14.7, 13.152], [5.381, 6.818, 8.162], [9.039, 12.656, 5.465], [4.743, 2.987, 12.389], [2.13, 3.564, 9.528], [6.649, 9.953, 4.148], [10.227, 14.679, 8.633], [9.652, 1.067, 12.741], [8.535, 8.015, 2.04], [2.344, 11.931, 13.244], [13.35, 6.992, 13.142], [5.471, 2.356, 8.037], [12.032, 3.972, 4.385], [13.839, 13.69, 4.327], [2.463, 0.053, 10.291], [11.738, 3.762, 14.507], [6.134, 12.916, 8.602], [1.815, 2.183, 5.803], [1.859, 12.187, 7.22], [10.97, 10.291, 8.81], [4.566, 0.228, 1.51], [6.244, 8.141, 12.127], [11.223, 11.303, 12.7], [10.66, 11.422, 2.373]]}}, "structure_relaxed_by_dft": {"cubic_cell_side_angstrom": 14.769, "positions_angstrom": {"As": [[6.366, 4.088, 2.031], [3.095, 5.272, 3.167], [4.362, 4.301, 5.108], [9.701, 4.568, 3.947], [5.895, 8.103, 1.846], [8.737, 3.201, 9.422], [13.791, 13.48, 1.753], [8.86, 6.245, 14.696], [8.564, 7.276, 9.401], [14.492, 12.37, 12.869], [8.923, 2.823, 5.543], [2.302, 12.268, 10.199], [8.436, 8.117, 13.075], [0.457, 5.026, 11.071], [6.477, 5.504, 14.729], [8.284, 0.678, 3.379], [6.981, 3.69, 13.047], [7.794, 5.162, 10.686], [5.153, 14.133, 5.146], [3.153, 3.262, 1.665], [14.618, 12.327, 10.382], [5.863, 1.299, 3.793], [14.37, 10.767, 4.37], [11.013, 4.154, 9.833], [10.025, 5.127, 11.91], [14.413, 10.182, 6.84], [12.421, 0.068, 9.792], [1.14, 14.62, 1.064], [8.241, 4.403, 7.321]], "Sb": [[11.772, 10.026, 4.657], [8.233, 9.959, 7.605], [9.112, 13.554, 10.915], [3.761, 0.442, 7.264], [11.122, 14.046, 14.71], [10.432, 7.75, 11.238], [1.159, 8.448, 9.046], [7.254, 1.267, 14.472], [11.969, 9.794, 0.498], [5.615, 11.914, 2.532], [11.438, 1.998, 6.136], [12.196, 11.777, 6.95], [11.133, 14.439, 4.374], [10.234, 6.239, 7.559], [3.123, 6.027, 6.858], [0.942, 8.676, 13.406], [13.783, 5.307, 0.594], [4.151, 10.55, 6.534], [3.121, 0.401, 13.025], [3.181, 4.942, 14.194], [0.045, 7.87, 3.454], [7.334, 14.339, 6.703], [6.716, 0.506, 10.474], [0.034, 3.024, 7.654], [2.516, 14.181, 3.365], [8.434, 10.754, 13.939], [8.804, 2.928, 1.87]], "Te": [[7.395, 11.073, 11.363], [12.223, 7.159, 2.379], [11.843, 1.228, 2.058], [2.831, 11.396, 3.124], [0.844, 3.637, 13.385], [13.895, 6.486, 8.683], [4.65, 9.26, 9.071], [5.47, 10.202, 0.195], [2.848, 8.371, 5.249], [13.98, 9.775, 10.614], [2.32, 6.922, 11.367], [14.234, 0.265, 7.853], [14.543, 10.849, 1.133], [6.454, 5.676, 4.176], [0.647, 2.351, 1.888], [1.984, 7.502, 1.011], [0.8, 5.255, 4.375], [9.083, 8.035, 5.687], [5.735, 13.937, 12.845], [12.617, 2.398, 11.05], [13.171, 7.774, 6.142], [8.312, 13.637, 1.403], [13.725, 0.085, 13.335], [5.589, 6.865, 8.04], [8.352, 11.933, 5.472], [4.55, 3.215, 12.2], [2.092, 3.559, 9.548], [6.469, 9.637, 3.994], [10.178, 0.212, 8.395], [9.646, 1.075, 12.883], [8.516, 7.895, 1.948], [2.34, 12.303, 13.311], [13.354, 7.097, 13.167], [5.632, 2.445, 7.858], [12.214, 4.122, 4.201], [14.036, 13.557, 4.448], [2.183, 0.195, 10.329], [11.777, 3.645, 14.454], [5.891, 13.079, 8.789], [1.851, 2.062, 5.714], [1.929, 12.175, 7.393], [10.671, 10.497, 8.941], [4.659, 0.282, 1.655], [6.065, 7.758, 12.2], [11.166, 11.425, 12.824], [10.637, 11.469, 2.421]]}}, "run_times": ["melt and quench on a learned NEP in LAMMPS, and an anneal on PET-MAD-S 1.6, 6 runs (98 to 102 atoms): 1,030 to 1,570 s each on 4 vCPUs (AMD EPYC).", "r²SCAN+rVV10 relaxation in VASP, 6 runs (98 to 102 atoms): 710 to 2,574 s each on 16 vCPUs (AMD EPYC, Intel Xeon).", "r²SCAN response to a field in VASP (98 atoms): 6,892 s on 16 vCPUs (AMD EPYC).", "r²SCAN+rVV10 force constants in VASP (98 atoms): 493 s on 16 vCPUs (Intel Xeon).", "r²SCAN+rVV10 elastic constants in VASP, 5 runs (98 to 102 atoms): 985 to 1,616 s each on 16 vCPUs (AMD EPYC, Intel Xeon).", "HSE06 levels in VASP, 4 runs (98 to 102 atoms): 155 to 274 s each on 16 vCPUs (AMD EPYC, Intel Xeon).", "r²SCAN optical spectrum in VASP, 4 runs (98 to 102 atoms): 445 to 905 s each on 16 vCPUs (AMD EPYC, Intel Xeon).", "r²SCAN response to a field in VASP, with no result, 3 runs: 94 to 9,435 s each on 16 vCPUs (AMD EPYC).", "r²SCAN+rVV10 elastic constants in VASP, with no result: 1,751 s on 16 vCPUs (AMD EPYC)."]}